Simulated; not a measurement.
{"formula": "Mn3Co2", "space_group": "R-3m", "property": "magnetic ground state among collinear orders", "method": {"name": "r²SCAN", "program": "dft", "known_error": "On metals of V to Ni other than oxides and halides in our tests, it told rightly whether a magnet has a net moment or is an antiferromagnet in 82 of 96, made strong magnets' net moments 14% too large on average, and gave moments to 13 of 22 that have no magnetic order. Its competing phases and elements may have used one too. Put on one zero, their energies agreed within 0.13 meV per atom in nine of ten, but about one magnetic run in fifty ended in another state."}, "notes": ["The moments are spins alone, and a site's is that within a sphere whose radius is about 0.4 of its atom's shortest bond.", "A label such as Mn1 counts that element's sites, in the structure's order.", "r²SCAN puts the magnetic metals Cr, Fe and Co too low in energy beside many of their compounds, so one that has been made can seem unstable, most of all where that element is among its competing phases.", "r²SCAN can give a metal moments that are too large, or that the real one lacks, and can choose the wrong order.", "r²SCAN's large moments on Mn made several metals' volumes over 5% too large in our tests."], "caution": "Some of these results are doubtful; see the notes after them.", "values": {"magnetic_order": "antiferromagnetic", "kind_of_order_is_decided_in_this_method": true, "net_moment_μB_per_formula_unit": 0.0, "site_moments_μB": {"Mn1": [3.41, -3.41], "Mn2": [3.33, -3.33], "Co": [1.65, -1.65]}, "list_of_orders": [{"order": "parallel spins", "energy_meV_per_magnetic_atom": 0}, {"order": "the ground state's order (spins opposed in all of the Co–Co pairs at 2.29 Å, none of the Co–Mn2 pairs at 2.49 Å, none at 2.52 Å and none of the Co–Mn1 pairs at 2.63 Å)", "energy_meV_per_magnetic_atom": 13.1}, {"order": "spins opposed in none of the Co–Co pairs at 2.29 Å, 1/3 of the Co–Mn2 pairs at 2.49 Å, none at 2.52 Å and 1/3 of the Co–Mn1 pairs at 2.63 Å", "energy_meV_per_magnetic_atom": 79}]}, "structure": {"cell": {"a": 4.126, "c": 12.547}, "sites": [["Mn", "3a", 0, 0, 0], ["Mn", "6c", 0, 0, 0.2037], ["Co", "6c", 0, 0, 0.4003]], "relaxed_in": "r²SCAN", "starting_structure": "a calculated one from the Alexandria database"}, "ground_state": {"method": "r²SCAN", "program": "dft", "energy_above_hull_meV_per_atom": 85}, "notes_on_the_results": {"notes": ["By their coarse meshes of k-points, the list's energies can be several meV off.", "The crystal's relaxation began in space group C2/c with 10 atoms in the primitive cell, and ended within 0.03 Å of the higher symmetry of space group R-3m.", "Spins are parallel out to 2.47 Å, and opposed in all of the Co–Co pairs at 2.50 Å and in none of the Co–Mn2 pairs at 2.51 Å.", "This is the lowest state found from 32 collinear starts. The list's distances and energies, per Mn or Co atom, are from rougher runs with fewer k-points, on the structure relaxed from parallel spins. With the two compared states relaxed and with the full k-points, this state lies 64 meV per Mn or Co atom below parallel spins. The list leaves out further states, from +81 up.", "This order ends lower than in the list, after a relaxation that strains the crystal by up to 2.5% and shifts atoms by up to 0.15 Å."]}}